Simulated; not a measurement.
{"formula": "Zr2Br3Cl", "space_group": "Pmn2_1", "property": "orbital make-up of the electronic states", "method": {"name": "r²SCAN+rVV10, with Löwdin's projections of the states", "program": "our DFT code", "known_error": "In our tests on 61 crystals, our DFT code and VASP agreed within 0.05 eV on a centre and 1 point on a share nine times in ten, but another choice of orbitals often changes a share by 10 to 60% of itself, and typically moves a centre by 0.1 eV, or by 0.3 for an early metal's d and 0.7 for a metal's p."}, "notes": ["Our DFT code projects the states on free atoms' orbitals, made orthogonal by Löwdin's method, and our own script averages over energy, so counts and shares are approximate.", "A shell's centre is the mean energy of the middle 80% of its filled states, over all its element's atoms, and its marks are the means around their 10% and 90% points. Its count includes its share of the bonds, so a formally empty shell has one too.", "Energies are from the valence-band top, and states are counted down to −17 eV. A shell may have gaps between its marks, so its centre is a mean and needn't be a level. Weight in a distant band can pull a mark far out, and the centre too.", "The shares of the highest filled and the lowest empty state are means over any states that are degenerate with them. Those within 0.3 eV can differ, since a flatter band nearby can outweigh that state.", "The rest of the states lies in shells that aren't named, such as most elements' outer s, or in no orbital, as between the atoms. Most metals' empty p shells aren't projected on, so their neighbours' counts and shares take in part of that weight.", "These states are calculated without spin–orbit coupling, which would split Br 4p."], "caution": "The crystal's structure or ground state is in some doubt; see the notes after the results.", "structure": {"cell": {"a": 3.441, "b": 6.351, "c": 13.803}, "sites": [["Zr", "2a", 0, 0.0097, 0], ["Zr", "2a", 0, 0.5941, 0.4936], ["Br", "2a", 0, 0.2178, 0.382], ["Br", "2a", 0, 0.2872, 0.8484], ["Br", "2a", 0, 0.8733, 0.6454], ["Cl", "2a", 0, 0.6316, 0.0985]], "relaxed_in": "r²SCAN+rVV10", "starting_structure": "a calculated one, made by putting other elements into a structure from the Materials Project or the Crystallography Open Database and relaxing it with the learned potential PET-OMat"}, "values": {"filled_shells": {"Zr 4d": {"electrons_per_atom": 3.0, "centre_eV": -2.46, "lower_mark_eV": -7.3, "upper_mark_eV": -0.4}, "Br 4p": {"electrons_per_atom": 5.2, "centre_eV": -4.82, "lower_mark_eV": -6.3, "upper_mark_eV": -3.6}, "Cl 3p": {"electrons_per_atom": 5.4, "centre_eV": -5.45, "lower_mark_eV": -6.5, "upper_mark_eV": -4.1}}, "shares_within_0.3_eV_of_the_valence_band_top_percent": {"Zr 4d": 78, "Br 4p": 11, "Cl 3p": 3, "the rest": 8}, "shares_within_0.3_eV_of_the_conduction_band_bottom_percent": {"Zr 4d": 89, "Br 4p": 5, "Cl 3p": 3, "the rest": 3}, "shares_of_the_highest_filled_state_percent": {"Zr 4d": 76, "Br 4p": 13, "Cl 3p": 4, "the rest": 7}, "shares_of_the_lowest_empty_state_percent": {"Zr 4d": 87, "Br 4p": 5, "Cl 3p": 4, "the rest": 5}}, "ground_state": {"method": "r²SCAN+rVV10", "program": "our DFT code", "energy_above_hull_meV_per_atom": 23, "magnetic_order": "none"}, "notes_on_the_results": {"notes": ["The remaining notes are on the crystal's structure and ground state.", "At its size, the gap in r²SCAN+rVV10 is typically 20 to 40% too narrow, by our tests, and can be under half the real one."]}, "run_times": {"this_property": ["Our DFT code, r²SCAN+rVV10 single point with density of states (12 atoms, 135 k-points, 576-point k-mesh for the density of states): 21 s on 16 vCPUs (AMD EPYC)."]}}